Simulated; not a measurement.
{"formula": "C11H6O3", "space_group": "C2/c", "property": "electric field gradients and quadrupole couplings", "method": {"name": "r²SCAN+rVV10", "program": "dft", "known_error": "In our tests on 74 crystals, 83 quadrupole couplings of various elements lay typically 10% from the measured ones, and within 25% four times in five, though small ones can be far off."}, "notes": ["The gradients are for atoms at rest. Vzz is the tensor's principal value of largest size. A coupling is the size of eQVzz/h, for the isotope's tabulated quadrupole moment Q (Stone, IAEA, INDC(NDS)-0833, 2021). A site's number counts its element's sites in the structure's order.", "Our tests had no ²H. Where water or a CH₃, NH₃ or NH₄ group turns, a measured coupling is an average, and can be far smaller.", "The remaining notes are on the crystal's structure and ground state.", "In a crystal of molecules, the gap in r²SCAN+rVV10 was typically 35 to 45% narrower than by G₀W₀ in our tests."], "caution": "Some of these results are doubtful; see the notes after them.", "values": {"sites": {"C1": {"Vzz_1e21_V_per_m2": 1.58, "asymmetry": 0.67}, "C2": {"Vzz_1e21_V_per_m2": 2.2, "asymmetry": 0.27}, "C3": {"Vzz_1e21_V_per_m2": -3.97, "asymmetry": 0.11}, "C4": {"Vzz_1e21_V_per_m2": -3.67, "asymmetry": 0.77}, "C5": {"Vzz_1e21_V_per_m2": -4.29, "asymmetry": 0.13}, "C6": {"Vzz_1e21_V_per_m2": 2.68, "asymmetry": 0.13}, "C7": {"Vzz_1e21_V_per_m2": -0.68, "asymmetry": 0.91}, "C8": {"Vzz_1e21_V_per_m2": 2.05, "asymmetry": 0.55}, "C9": {"Vzz_1e21_V_per_m2": 2.89, "asymmetry": 0.04}, "C10": {"Vzz_1e21_V_per_m2": 2.61, "asymmetry": 0.24}, "C11": {"Vzz_1e21_V_per_m2": -3.56, "asymmetry": 0.16}, "H1": {"Vzz_1e21_V_per_m2": 2.9, "asymmetry": 0.09, "isotope": "2H", "quadrupole_coupling_size_MHz": 0.201, "highest_NQR_line_MHz": 0.155}, "H2": {"Vzz_1e21_V_per_m2": 2.88, "asymmetry": 0.07, "isotope": "2H", "quadrupole_coupling_size_MHz": 0.199, "highest_NQR_line_MHz": 0.153}, "H3": {"Vzz_1e21_V_per_m2": 2.9, "asymmetry": 0.07, "isotope": "2H", "quadrupole_coupling_size_MHz": 0.2, "highest_NQR_line_MHz": 0.153}, "H4": {"Vzz_1e21_V_per_m2": 2.72, "asymmetry": 0.11, "isotope": "2H", "quadrupole_coupling_size_MHz": 0.188, "highest_NQR_line_MHz": 0.146}, "H5": {"Vzz_1e21_V_per_m2": 2.91, "asymmetry": 0.05, "isotope": "2H", "quadrupole_coupling_size_MHz": 0.201, "highest_NQR_line_MHz": 0.153}, "H6": {"Vzz_1e21_V_per_m2": 2.87, "asymmetry": 0.07, "isotope": "2H", "quadrupole_coupling_size_MHz": 0.198, "highest_NQR_line_MHz": 0.152}, "O1": {"Vzz_1e21_V_per_m2": 14.6, "asymmetry": 0.34, "Vzz_axis": "at 37° to its shortest bond (to C)", "isotope": "17O", "quadrupole_coupling_size_MHz": 9.04, "highest_NQR_line_MHz": 2.65}, "O2": {"Vzz_1e21_V_per_m2": 14.5, "asymmetry": 0.07, "Vzz_axis": "at 27° to its shortest bond (to C)", "isotope": "17O", "quadrupole_coupling_size_MHz": 8.98, "highest_NQR_line_MHz": 2.69}, "O3": {"Vzz_1e21_V_per_m2": -13.1, "asymmetry": 0.3, "Vzz_axis": "at 89° to its shortest bond (to C)", "isotope": "17O", "quadrupole_coupling_size_MHz": 8.11, "highest_NQR_line_MHz": 2.39}}}, "structure": {"cell": {"a": 11.031, "b": 8.026, "c": 18.704, "beta": 105.98}, "sites": [["C", "8f", 0.0337, 0.1421, 0.1158], ["C", "8f", 0.0377, 0.3322, 0.8706], ["C", "8f", 0.0607, 0.2314, 0.0576], ["C", "8f", 0.0627, 0.3178, 0.9468], ["C", "8f", 0.1018, 0.1877, 0.1848], ["C", "8f", 0.1067, 0.4533, 0.8453], ["C", "8f", 0.1486, 0.3581, 0.0693], ["C", "8f", 0.1512, 0.4166, 0.9974], ["C", "8f", 0.1945, 0.445, 0.3943], ["C", "8f", 0.2181, 0.4622, 0.4708], ["C", "8f", 0.2172, 0.4046, 0.1423], ["H", "8f", 0.0365, 0.0453, 0.3916], ["H", "8f", 0.031, 0.2536, 0.6671], ["H", "8f", 0.0934, 0.469, 0.7861], ["H", "8f", 0.0974, 0.128, 0.2359], ["H", "8f", 0.2136, 0.1155, 0.4911], ["H", "8f", 0.2443, 0.3508, 0.3719], ["O", "8f", 0.0069, 0.205, 0.9841], ["O", "8f", 0.1886, 0.3108, 0.1986], ["O", "8f", 0.2036, 0.0132, 0.3389]], "relaxed_in": "r²SCAN+rVV10", "starting_structure": "a measured one from the Crystallography Open Database"}, "ground_state": {"method": "r²SCAN+rVV10", "program": "dft", "energy_above_hull_meV_per_atom": 274, "magnetic_order": "none"}, "notes_on_the_results": {"notes": ["By Löwdin's projections, O1's p orbital along the axis of Vzz holds 1.27 electrons, and the two across it 1.68 each on average; O2's p orbital along the axis of Vzz holds 1.28 electrons, and the two across it 1.69 each on average; O3's p orbital along the axis of Vzz holds 1.80 electrons, and the two across it 1.49 each on average. These counts move charge from anions to cations, so they compare only between sites with like neighbours, and to about 0.03 electron. In our tests such counts followed large changes of a gradient, but not always those of about 10%.", "Where the asymmetry is near 1, Vzz's sign and axis say little."]}, "run_times": {"this_property": ["r²SCAN+rVV10 single point with electric field gradients (80 atoms, 64 k-points): 19 s on 16 vCPUs (AMD EPYC).", "r²SCAN+rVV10 single point (80 atoms, 64 k-points): 51 s on 16 vCPUs (AMD EPYC).", "Together these used 19 vCPU-minutes."]}}